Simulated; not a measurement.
{"formula": "Ba2LaYSe4", "space_group": "P2/m", "property": "electric field gradients and quadrupole couplings", "method": {"name": "r²SCAN+rVV10", "program": "dft", "known_error": "In our tests on 74 crystals, 83 quadrupole couplings of various elements lay typically 10% from the measured ones, and within 25% four times in five, though small ones can be far off."}, "notes": ["The gradients are for atoms at rest. Vzz is the tensor's principal value of largest size. A coupling is the size of eQVzz/h, for the isotope's tabulated quadrupole moment Q (Stone, IAEA, INDC(NDS)-0833, 2021). A site's number counts its element's sites in the structure's order."], "values": {"sites": {"Ba1": {"Vzz_1e21_V_per_m2": -4.14, "asymmetry": 0.27, "isotope": "137Ba", "quadrupole_coupling_size_MHz": 23.6, "highest_NQR_line_MHz": 12.0}, "Ba2": {"Vzz_1e21_V_per_m2": -5.47, "asymmetry": 0.23, "isotope": "137Ba", "quadrupole_coupling_size_MHz": 31.2, "highest_NQR_line_MHz": 15.8}, "La": {"Vzz_1e21_V_per_m2": 2.92, "asymmetry": 0.42, "Vzz_axis": "at 46° to its shortest bond (to Se)", "isotope": "139La", "quadrupole_coupling_size_MHz": 14.6, "highest_NQR_line_MHz": 3.06}, "Y": {"Vzz_1e21_V_per_m2": 0.91, "asymmetry": 0.47}, "Se1": {"Vzz_1e21_V_per_m2": 3.7, "asymmetry": 0.1}, "Se2": {"Vzz_1e21_V_per_m2": -3.83, "asymmetry": 0.42}}}, "structure": {"cell": {"a": 7.53, "b": 4.338, "c": 7.773, "beta": 108.7}, "sites": [["Ba", "1a", 0, 0, 0], ["Ba", "1e", 0.5, 0.5, 0], ["La", "1f", 0, 0.5, 0.5], ["Y", "1g", 0.5, 0, 0.5], ["Se", "2m", 0.251, 0, 0.723], ["Se", "2n", 0.2701, 0.5, 0.2823]], "relaxed_in": "r²SCAN+rVV10", "starting_structure": "a calculated one from the Alexandria database"}, "ground_state": {"method": "r²SCAN+rVV10", "program": "dft", "energy_above_hull_meV_per_atom": 28, "magnetic_order": "none"}, "notes_on_the_results": {"notes": ["At Ba1, Ba2, Y, Se1 and Se2, a coarser mesh of k-points may change the gradient by up to a quarter, or by 0.04 × 10²¹ V/m² where it is small."]}, "run_times": {"this_property": ["r²SCAN+rVV10 single point with electric field gradients, 2 runs (8 atoms): 24 s (784 k-points) and 40 s (1,620 k-points) on 16 vCPUs (AMD EPYC)."]}}